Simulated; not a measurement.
{"formula": "Sc2NiPt3Ga2", "space_group": "P3m1", "property": "relaxed structure and formation energy", "method": {"name": "r²SCAN", "program": "our DFT code", "known_error": "On alloys and other crystals with few anions or none in our tests, it missed measured formation enthalpies by 0.05 eV per atom and volumes by 1.5% on average. Its competing phases and elements may have used any of our builds. Put on one zero, their energies agreed within 0.13 meV per atom in nine of ten, but about one magnetic run in fifty ended in another state."}, "notes": ["A learned potential took the relaxation's first steps, and DFT finished it. No distortion of lower symmetry was looked for, except any that an order of spins or orbitals brings, so the crystal may be unstable against one.", "The values with spin–orbit coupling rest on a further run, with no atom moved. All the others leave it out. In our tests on six compounds, our DFT code and VASP differed by 0.01 eV per atom on average in the coupling's effect on the formation energy.", "The hull is built from a list of measured and predicted phases of these elements, in the same method. Most of those were relaxed by a learned potential and then loosely by DFT, which in a few left the potential's cell as it was.", "In our tests the cohesive energies of 22 transition metals missed by 0.4 eV per atom on average, and a compound carries its elements' errors in proportion.", "The states at the Fermi level are averaged over about 0.1 eV.", "A label such as Sc1 counts that element's sites, in the structure's order.", "The formation energy is relative to hcp Sc (ferromagnetic in r²SCAN, unlike the real metal; the moments lower that metal by about 40 meV per Sc atom), ferromagnetic fcc Ni, fcc Pt and α-Ga.", "Our list of phases has no other structure of this formula, so none was compared."], "structure": {"cell": {"a": 4.219, "c": 8.519}, "sites": [["Sc", "1a", 0, 0, 0], ["Sc", "1b", "1/3", "2/3", 0.4906], ["Ni", "1a", 0, 0, 0.3268], ["Pt", "1a", 0, 0, 0.6417], ["Pt", "1b", "1/3", "2/3", 0.1668], ["Pt", "1b", "1/3", "2/3", 0.8352], ["Ga", "1c", "2/3", "1/3", 0.2536], ["Ga", "1c", "2/3", "1/3", 0.7427]], "relaxed_in": "r²SCAN", "before_relaxation": {"source": "a calculated one from the Open Quantum Materials Database", "space_group": "P3m1", "cell": {"a": 4.263, "c": 8.527}, "sites": [["Sc", "1a", 0, 0, 0], ["Sc", "1b", "1/3", "2/3", 0.492], ["Ni", "1a", 0, 0, 0.3283], ["Pt", "1a", 0, 0, 0.642], ["Pt", "1b", "1/3", "2/3", 0.1671], ["Pt", "1b", "1/3", "2/3", 0.8365], ["Ga", "1c", "2/3", "1/3", 0.2514], ["Ga", "1c", "2/3", "1/3", 0.7436]]}}, "values": {"formation_energy_eV_per_atom": -0.981, "energy_above_hull_meV_per_atom": 28, "cohesive_energy_eV_per_atom": 5.41, "band_gap_eV": 0.0, "states_at_fermi_level_per_eV_per_atom": 0.62, "unenhanced_sommerfeld_coefficient_mJ_per_K2_per_mol_of_atoms": 1.46, "density_g_per_cm3": 11.04, "volume_Å3_per_atom": 16.41, "magnetic_order": "none", "formation_energy_with_spin_orbit_eV_per_atom": -0.965, "band_gap_with_spin_orbit_eV": 0.0, "states_at_fermi_level_with_spin_orbit_per_eV_per_atom": 0.58, "dimensions_of_bonding": 3, "is_polar": true, "nearest_neighbours_Å": {"Ni–Ga": 2.51, "Pt–Ga": 2.55, "Sc–Pt": 2.75, "Sc–Ni": 2.78}, "neighbours": {"Sc1": "1 Ni at 2.78 Å, 7 Pt (3 at 2.81, 3 at 2.82 and 1 at 3.05 Å) and 6 Ga (3 at 3.26 and 3 at 3.28 Å)", "Sc2": "5 Pt (3 at 2.75, 1 at 2.76 and 1 at 2.94 Å), 3 Ni at 2.81 Å and 6 Ga (3 at 3.16 and 3 at 3.25 Å)", "Ni": "3 Ga at 2.51 Å, 4 Pt (1 at 2.68 and 3 at 2.79 Å) and 4 Sc (1 at 2.78 and 3 at 2.81 Å)", "Pt1": "3 Ga at 2.58 Å, 1 Ni at 2.68 Å, 4 Sc (3 at 2.75 and 1 at 3.05 Å) and 3 Pt at 2.94 Å", "Pt2": "3 Ga at 2.55 Å, 4 Sc (1 at 2.76 and 3 at 2.82 Å), 3 Ni at 2.79 Å and 1 Pt at 2.82 Å", "Pt3": "3 Ga at 2.56 Å, 4 Sc (3 at 2.81 and 1 at 2.94 Å) and 4 Pt (1 at 2.82 and 3 at 2.94 Å)", "Ga1": "3 Ni at 2.51 Å, 3 Pt at 2.55 Å and 6 Sc (3 at 3.16 and 3 at 3.26 Å)", "Ga2": "6 Pt (3 at 2.56 and 3 at 2.58 Å) and 6 Sc (3 at 3.25 and 3 at 3.28 Å)"}, "lowest_mixture_of_other_formulas": [{"formula": "Sc4Pt7Ga6", "space_group": "Im-3m", "share_of_atoms": 0.472, "formation_energy_eV_per_atom": -1.093, "structure_is_from": "Alexandria"}, {"formula": "Sc2NiPt3", "space_group": "Cmmm", "share_of_atoms": 0.25, "formation_energy_eV_per_atom": -1.08, "structure_is_by_analogy": true}, {"formula": "ScPtGa", "space_group": "Pnma", "share_of_atoms": 0.167, "formation_energy_eV_per_atom": -1.152, "structure_is_from": "the Materials Project"}, {"formula": "Ni3Ga", "space_group": "Pm-3m", "share_of_atoms": 0.111, "formation_energy_eV_per_atom": -0.278, "structure_is_from": "the Materials Project"}], "energy_above_that_mixture_meV_per_atom": 28}, "notes_on_the_results": {"notes": ["No lower state came from starting with parallel or opposed spins."]}, "run_times": {"relaxation_and_ground_state": ["The learned potential PET-OMat, first guess at the structure, which DFT may not use (8 atoms): 12 s on 4 vCPUs (AMD EPYC).", "Our DFT code, r²SCAN single point, 8 runs: from 11 s (8 atoms, 300 k-points, light settings) to 34 s (16 atoms, 150 k-points, spin-polarised, light settings) on 4 vCPUs (AMD EPYC), summing to 2.4 min.", "Our DFT code, r²SCAN single point, 2 runs (16 atoms, 200 k-points, spin-polarised, light settings): 33 s each on 16 vCPUs (AMD EPYC).", "Our DFT code, r²SCAN relaxation (8 atoms, 375 k-points, 5 steps): 10 s on 16 vCPUs (AMD EPYC).", "Our DFT code, r²SCAN single point with band energies (8 atoms, 450 k-points, bands at 212 k-points): 16 s on 16 vCPUs (AMD EPYC).", "Our DFT code, r²SCAN single point with density of states (8 atoms, 196 k-points, 1,568-point k-mesh for the density of states): 23 s on 4 vCPUs (AMD EPYC).", "Our DFT code, r²SCAN+SOC single point with density of states (8 atoms, 196 k-points, 1,568-point k-mesh for the density of states): 29 s on 16 vCPUs (AMD EPYC).", "Together these used 44 vCPU-minutes."]}}